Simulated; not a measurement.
{"formula": "Y2ZnIn3", "space_group": "Fmmm", "property": "electric field gradients and quadrupole couplings", "method": {"name": "r²SCAN", "program": "dft", "known_error": "In our tests on 74 crystals, 83 quadrupole couplings of various elements lay typically 10% from the measured ones, and within 25% four times in five, though small ones can be far off."}, "notes": ["The gradients are for atoms at rest. Vzz is the tensor's principal value of largest size. A coupling is the size of eQVzz/h, for the isotope's tabulated quadrupole moment Q (Stone, IAEA, INDC(NDS)-0833, 2021). A site's number counts its element's sites in the structure's order.", "Spin–orbit coupling is left out, which can move the gradients at and beside In. In our tests it moved some heavy elements' by next to nothing, and Bi's in Bi₂Se₃ by over half."], "caution": "Some of these results are doubtful; see the notes after them.", "structure": {"cell": {"a": 7.282, "b": 9.525, "c": 16.504}, "sites": [["Y", "8f", 0.25, 0.25, 0.25], ["Y", "8g", 0.2503, 0, 0], ["Zn", "8i", 0, 0, 0.167], ["In", "8i", 0, 0, 0.3279], ["In", "16m", 0, 0.2425, 0.086]], "relaxed_in": "r²SCAN", "starting_structure": "a calculated one from the Alexandria database"}, "values": {"sites": {"Y1": {"Vzz_1e21_V_per_m2": -4.67, "asymmetry": 0.07}, "Y2": {"Vzz_1e21_V_per_m2": -4.55, "asymmetry": 0.0}, "Zn": {"Vzz_1e21_V_per_m2": 4.0, "asymmetry": 0.0, "isotope": "67Zn", "quadrupole_coupling_size_MHz": 11.8, "highest_NQR_line_MHz": 3.54}, "In1": {"Vzz_1e21_V_per_m2": 5.47, "asymmetry": 0.63, "Vzz_axis": "along a", "isotope": "115In", "quadrupole_coupling_size_MHz": 102, "highest_NQR_line_MHz": 16.4}, "In2": {"Vzz_1e21_V_per_m2": 7.1, "asymmetry": 0.5, "Vzz_axis": "along a", "isotope": "115In", "quadrupole_coupling_size_MHz": 133, "highest_NQR_line_MHz": 21.6}}}, "ground_state": {"method": "r²SCAN", "program": "dft", "energy_above_hull_meV_per_atom": 43, "magnetic_order": "none"}, "notes_on_the_results": {"notes": ["By Löwdin's projections, In1's p orbital along the axis of Vzz holds 0.91 electrons, and the two across it 0.85 each on average; In2's p orbital along the axis of Vzz holds 0.77 electrons, and the two across it 0.86 each on average. These counts move charge from anions to cations, so they compare only between sites with like neighbours, and to about 0.03 electron. In our tests an imbalance of under 0.2 electron followed the gradient poorly.", "At Y1, Y2 and Zn, a coarser mesh of k-points may change the gradient by up to a quarter, or by 0.04 × 10²¹ V/m² where it is small."]}, "run_times": {"this_property": ["r²SCAN single point with electric field gradients, 2 runs (12 atoms): 11 s (320 k-points) and 20 s (720 k-points) on 16 vCPUs (Intel Xeon).", "r²SCAN single point (12 atoms, 320 k-points): 19 s on 16 vCPUs (Intel Xeon).", "Together these used 13 vCPU-minutes."]}}